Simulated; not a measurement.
{"material": "amorphous Hf₄₁La₃₇Sc₂₂ oxide", "nominal_atomic_percent": {"Hf": 15.16, "La": 13.68, "O": 63.03, "Sc": 8.13}, "how_its_cells_were_made": "The learned potential PET-MAD-S 1.6 cooled 6 melts of about 100 atoms (starting temperature 4300 to 4500 K) at 95 to 99 K/ps, with its pressure corrected to DFT's, to 45% of their starting temperature, and then to 300 K in a few ps. VASP, in r²SCAN+rVV10 without spin, then relaxed each glass's atoms and volume at 0 K. Springs kept the hot anions from pairing. So fast a quench leaves more disorder than a real glass has, and the composition may really crystallise or unmix.", "cell": "Number 4 of 6. One cell's values scatter about the glass's.", "atoms_in_the_cell": {"Hf": 16, "La": 14, "O": 65, "Sc": 8}, "structure": {"method": "A learned potential's quench, last relaxed in r²SCAN+rVV10 by our DFT code.", "cubic_cell_side_angstrom": 11.32, "positions_angstrom": {"Hf": [[4.77, 4.41, 3.9], [7.01, 2.99, 0.84], [7.33, 2.65, 8.69], [5.38, 7.74, 5.38], [10.34, 4.25, 1.37], [6.93, 11.17, 0.21], [7.9, 3.41, 4.37], [10.79, 8.49, 7.73], [2.79, 8.99, 7.74], [10.9, 5.76, 5.43], [0.82, 8.21, 10.8], [9.22, 5.49, 10.07], [5.34, 9.12, 2.05], [7.12, 0.29, 4.07], [4.42, 3.43, 9.4], [1.11, 10.74, 1.61]], "La": [[10.95, 10.85, 4.89], [7.6, 10.25, 7.54], [7.17, 6.21, 2.12], [1.36, 5.25, 9.12], [10.13, 2.78, 6.95], [5.2, 6.84, 9.71], [9.88, 0.51, 9.9], [8.78, 8.62, 11.0], [7.47, 5.62, 7.02], [2.09, 8.05, 4.41], [3.46, 0.58, 3.82], [2.12, 1.69, 7.49], [3.5, 3.18, 1.13], [3.29, 11.02, 10.46]], "O": [[0.37, 1.32, 6.03], [5.77, 4.02, 2.04], [7.91, 4.51, 11.28], [1.37, 6.83, 2.37], [8.54, 3.68, 2.4], [3.24, 3.08, 3.49], [9.01, 11.01, 0.55], [7.78, 6.86, 9.55], [9.64, 9.62, 6.47], [8.81, 4.18, 8.6], [9.75, 9.62, 9.07], [8.84, 1.57, 4.18], [5.31, 2.5, 11.11], [1.07, 3.71, 1.39], [9.62, 6.2, 0.85], [3.92, 8.94, 5.95], [10.7, 7.04, 9.55], [10.17, 2.3, 0.7], [5.21, 7.36, 0.78], [2.16, 9.37, 0.42], [5.04, 10.66, 0.61], [4.14, 6.28, 4.71], [10.91, 8.77, 1.02], [10.92, 0.2, 2.65], [0.68, 0.34, 11.1], [3.7, 1.26, 5.91], [10.91, 4.41, 10.65], [6.11, 4.42, 8.84], [4.1, 8.81, 9.25], [6.13, 2.31, 4.22], [7.21, 10.26, 9.81], [7.2, 9.31, 1.16], [7.67, 1.72, 10.51], [10.97, 7.76, 4.43], [7.23, 8.11, 6.17], [3.92, 4.96, 10.53], [7.23, 1.17, 1.89], [0.09, 2.19, 8.99], [1.61, 5.6, 5.02], [9.34, 4.47, 5.36], [1.01, 9.07, 6.48], [6.56, 0.25, 5.95], [9.81, 6.96, 6.68], [0.15, 4.72, 7.07], [6.16, 7.93, 3.52], [8.8, 7.18, 3.28], [3.52, 5.32, 2.34], [1.11, 9.01, 9.03], [2.8, 10.97, 8.2], [5.27, 6.52, 7.08], [2.69, 2.33, 10.19], [3.06, 3.98, 7.98], [6.75, 5.13, 4.33], [5.47, 1.9, 8.31], [3.56, 8.48, 2.62], [7.4, 3.14, 6.54], [5.46, 10.7, 3.38], [2.0, 6.71, 10.93], [10.89, 5.11, 3.19], [1.66, 10.31, 3.6], [4.64, 3.94, 5.84], [2.51, 6.84, 7.73], [2.58, 0.77, 1.58], [8.6, 1.18, 8.01], [8.5, 10.18, 4.1]], "Sc": [[3.17, 6.99, 1.3], [8.82, 8.34, 4.89], [9.35, 1.08, 2.03], [3.47, 5.46, 6.53], [1.65, 4.88, 3.1], [0.72, 2.38, 10.91], [5.48, 2.09, 6.22], [10.66, 7.21, 2.46]]}}, "density": {"method": "The volume that VASP's r²SCAN+rVV10 gave after the learned potential's quench.", "known_error": "It was 4% from the measured density (root mean square) in 45 oxide glasses and dense films.", "g_per_cm3": 7.1}, "thermal_conductivity": {"method": "Calculated by the harmonic theory of Allen and Feldman, in r²SCAN+rVV10 without spin, by our plane-wave PAW DFT code. That relaxed the cell's atoms again at its volume, to 0.003 eV/Å, and found its force constants by perturbation theory, at 500 eV and Γ. They were interpolated to 4×4×4 wavevectors, with the long-ranged forces of the Born charges. A mode's diffusivity sums its couplings to the others by the heat flux, and we gave that sum's delta function a Gaussian's standard deviation of 0.98 meV, which is four spacings of the lower half of the modes. The modes have Bose–Einstein statistics, and the structure is frozen at every temperature. Anharmonicity, the long free paths of sound waves, any electrons' heat and a film's interfaces are left out.", "known_error": "It usually reads low, and it failed its check on films. For about 55 bulk oxide glasses at room temperature, it gave a median 0.8 of the measured value, and 0.65 to 1.1 for eight in ten. About a quarter of those were measured as diffusivities, which we multiplied by our own heat capacities. For 19 oxide and nitride films the median was 0.8 too, but that range was 0.5 to 1.6, and it predicted the changes between one laboratory's films no better than assuming none. In–Zn and In–Ga–Zn oxides read 0.45 to 0.75, and no oxide of Hf or Zr could be checked. Other temperatures are nearly unchecked, and the cold values can be much lower still, as Si₃N₄'s was at 100 K.", "at_300_k_w_per_m_k": 0.75, "along_x_y_and_z_at_300_k_w_per_m_k": [0.766, 0.705, 0.781], "by_temperature_w_per_m_k": {"100 K": 0.395, "150 K": 0.534, "200 K": 0.634, "250 K": 0.703, "300 K": 0.75, "400 K": 0.808, "500 K": 0.839, "600 K": 0.857}}, "dielectric_response": {"method": "Perturbation theory in r²SCAN+rVV10 by our DFT code, on a shifted 2×2×2 mesh, with the ions' part from the harmonic modes at Γ. One soft mode can dominate that part in a cell.", "known_error": "These weren't themselves checked against measurements. In 356 oxide cells both constants were a median 2% above those of a method in VASP, whose static constant erred by about 25% against measured oxides. That one was 1.6 to 1.8 times too high for five of nine films with much La or Zr, and only 0.4 to 0.6 of the four highest measured constants, those of Nb₂O₅, SrTa₂O₆, LaLuO₃ and a bismuth borate.", "electronic_dielectric_constant": 4.26, "static_dielectric_constant": 22.1, "mean_born_charges_e": {"Hf": 4.86, "La": 4.18, "O": -2.55, "Sc": 3.71}}, "run_times": ["r²SCAN+rVV10 relaxation, perturbation theory with a field and Allen–Feldman sums in our DFT code (103 atoms): 888 s on 16 vCPUs (AMD EPYC)."]}